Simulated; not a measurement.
{"step": "CH3NH* → CH3* + NH*", "face": "Ti₅Si₃(0001)", "about": "Part of a network of reactions for the thermal atomic layer deposition of Ti5Si3 on itself. The slab was cut from the crystal at rev-vdW-DF2's lattice (a = 7.444, c = 5.105 Å), and is 7.7 Å thick, with its lowest 53% of atoms held and Si and Ti outermost. In rev-vdW-DF2 it had the lowest surface energy of 13 endings of 3 low-index faces that aren't polar, each in its smallest cell, at chemical potentials midway between those of the film's equilibria with its two neighbouring solids. It's a magnet in rev-vdW-DF2, with up to 0.3 μB on an atom, and the learned potentials that proposed its structures take no spin. In rev-vdW-DF2's tests of this slab with Cl, CO and an adatom, a finer k-mesh than the energies' moved an energy of adsorption by up to 0.005 eV (0.2%), and more held layers by 0.08 eV (3.8%), where the percentages are of those energies' mean size. The moments lie in the slab's held underside, and the calculated crystal has none. They vary by a few μB a cell with the method and the k-mesh, at little cost in energy. r²SCAN+rVV10 would make the clean slab a stronger magnet, and 10 meV an atom lower than without spin, but that state isn't used.", "method": "Plane-wave PAW DFT in our DFT code. rev-vdW-DF2 made the structures and vibrations, from starts that learned potentials proposed, and r²SCAN+rVV10, optB88-vdW and RPBE are single points on those structures. optB88-vdW is close kin to rev-vdW-DF2, so their agreement shows little, and RPBE has no dispersion, so it binds large fragments too weakly. A star marks what is adsorbed. Each fragment is alone in its cell on a clean face, where a film that grows is crowded and rough. Energies are electronic, with no zero-point energy unless they say so. The slab is Ti54Si36, with its lowest 48 atoms held, in a cell of 1.44 nm² by 22.5 Å, with a dipole correction. Its k-mesh is 2×2 shifted for structures and 3×3 shifted for energies, which are extrapolated from a Gaussian smearing of 0.2 eV. Each energy had a search for lower electronic states. rev-vdW-DF2's also tested for a magnet, and the other methods have spin only where it found one. Wavenumbers are with the slab held still, so by the reduced mass the stretch of a bond to one of its atoms is too low, by up to about half where that atom is much the lighter. Reactants and products are each at their lowest found, and apart, from runs that aren't among those timed here. Atoms count as bonded within 1.22 times the sum of their covalent radii plus 0.1 Å, and hollows of different stacking aren't told apart.", "search": "The learned potential PET-MAD began 18 scans and 40 guesses with the bonds half made, and refined the lowest, which it also tried at 24 other places. Another learned potential climbed from 32 copies of the lowest tops. DFT tried 1 of the lowest paths, and a lower one may exist. Moves between sites and conformers are taken to be faster than the step. One calculator jumped between all these structures, which is the likely cause of any warning on its trajectory's energy.", "known_errors": ["Against 15 barriers of small molecules on Ru, Rh, Ir and NiAl, derived from measurements (three are those of functionals that match molecular beams, one of them RPBE), the mean absolute error was 0.41 eV (46% of the mean size) in rev-vdW-DF2, 0.50 (55%) in r²SCAN+rVV10, 0.35 (39%) in optB88-vdW and 0.16 (18%) in RPBE. On average rev-vdW-DF2 put the 7 from the gas 0.56 eV (77%) too low, the 5 splittings on the surface 0.29 eV (31%) too low and the 3 recombinations 0.28 eV (22%) too high. In rev-vdW-DF2, 29 differences between them of over 0.2 eV (0.87 on average) were 58% off, and 86% had the right sign. So rev-vdW-DF2 missed our pass mark (0.2 eV and 25%, with differences under 50% off and 85% right in sign). RPBE met it. Trends between faces are barely tested. No measured case had a halogen, a precursor or a large ligand, or was on Mo or a silicide.", "A random 162 steps were searched again on PET-MAD alone, about three times as hard and from another seed. In rev-vdW-DF2 its top was over 0.1 eV lower (about 14% of a typical barrier) in 24, and that much higher in 11. Only 10 of the lower ones were converged saddles that lead to the products, and those were at most 0.5 eV lower.", "As a test of the program alone, VASP made r²SCAN+rVV10 single points on the same structures for 1099 steps of smaller fragments without spin. Its barriers differed from our DFT code's by a mean 0.004 eV (0.6% of their mean size), and by at most 0.03."], "outcome": "The top is a saddle that was converged on DFT's forces, with a negative curvature along its mode. DFT relaxations from its two sides gave the structures before and after it. Those could stop at 0.05 eV/Å, so either may be a shelf and no true minimum.", "top_above_the_reactants_eV": {"rev-vdW-DF2": 0.84, "r²SCAN+rVV10": 0.89, "optB88-vdW": 0.82, "RPBE": 0.85, "range": "0.07 eV, 8% of their mean size (0.07 eV without RPBE)"}, "reaction_energy_eV": {"rev-vdW-DF2": -1.99, "r²SCAN+rVV10": -2.14, "optB88-vdW": -1.96, "RPBE": -1.76, "range": "0.38 eV, 19% of their mean size (0.18 eV without RPBE)", "signs": "agree"}, "rates": {"about": "By transition-state theory, at kT/h over the highest in free energy of the top and the two sides, with no tunnelling, diffusion or count of equivalent paths. Where two fragments meet, a constant is per site, and is to be multiplied by both coverages. The adsorbate's atoms vibrate harmonically on a rigid slab, with imaginary modes and those under 50 cm⁻¹ raised to that, which understates the entropy of what is loosely bound.", "°C": [200, 300, 400], "forward": {"rev-vdW-DF2_zero_point_change_to_the_top_eV": -0.11, "rev-vdW-DF2_prefactor_over_the_top_at_300_°C_per_s": "1.3e+13", "log10_rate_constant_per_s": {"rev-vdW-DF2": [5.2, 6.7, 7.7], "r²SCAN+rVV10": [4.7, 6.2, 7.3], "optB88-vdW": [5.4, 6.8, 7.8], "RPBE": [5.1, 6.6, 7.6], "range": [0.7, 0.6, 0.5], "range_without_RPBE": [0.7, 0.6, 0.5]}}, "backward": {"rev-vdW-DF2_zero_point_change_to_the_top_eV": 0.03, "rev-vdW-DF2_prefactor_over_the_top_at_300_°C_per_s": "3.3e+13", "log10_rate_constant_per_s": {"rev-vdW-DF2": [-17.0, -11.6, -7.8], "r²SCAN+rVV10": [-19.1, -13.4, -9.3], "optB88-vdW": [-16.5, -11.2, -7.5], "RPBE": [-14.6, -9.7, -6.2], "range": [4.5, 3.7, 3.1], "range_without_RPBE": [2.6, 2.2, 1.8]}}}, "in_rev-vdW-DF2": {"apart": {"CH3NH*": "C to 1 Ti; H to 1 Ti; N to 3 Ti", "CH3*": "C to 3 Ti", "NH*": "N to 3 Ti"}, "along_the_path": {"before": {"eV_against_the_top_on_the_structures_mesh": -0.84, "parting_C1–N5_Å": 1.48, "bonded": "C to 1 Ti; H to 1 Ti; N to 3 Ti"}, "top": {"eV_against_the_top_on_the_structures_mesh": 0.0, "parting_C1–N5_Å": 1.95, "bonded": "C to 1 Ti; H to 1 Ti; N to 3 Ti"}, "after": {"eV_against_the_top_on_the_structures_mesh": -1.34, "parting_C1–N5_Å": 2.95, "bonded": "C to 1 Ti; N to 3 Ti"}}, "at_the_top": {"bonds_to_the_slab_Å": {"C1–Ti(s)": [2.31], "H2–Ti(s)": [2.08], "N5–Ti(s)": [2.07, 2.08, 2.24]}, "own_bonds_Å": {"C1–H2": 1.13, "C1–H3": 1.09, "C1–H4": 1.09, "N5–H6": 1.03}, "bader_charge_e": -0.91, "bader_charges_e": {"C1": -0.13, "H2": -0.01, "H3": 0.04, "H4": 0.04, "N5": -1.23, "H6": 0.37}, "work_function_eV": {"clean": 4.54, "with_it": 4.15}, "d_band_centre_of_the_bonded_atoms_when_clean_eV": 0.95, "moment_of_the_cell_μB": {"clean": 2.07, "with_it": 3.44}, "largest_move_of_a_slab_atom_Å": 0.19, "wavenumbers_cm-1": "576i 105 149 234 312 341 371 450 750 797 991 1202 1312 1412 2665 3034 3115 3348", "structure_Å": "C1 0.00 0.00 2.21; H2 0.02 -1.09 1.91; H3 0.91 0.21 2.78; H4 -0.92 0.19 2.76; N5 0.00 1.54 1.02; H6 0.02 2.10 1.88; Ti(s) 0.01 -0.42 -0.06; Ti(s) -1.55 2.20 -0.18; Ti(s) 1.56 2.20 -0.19"}}, "doubts": ["Some of these results are doubtful; see the notes after them."], "notes_on_the_results": {"doubts": ["CH3NH* has no spin in r²SCAN+rVV10, which would make the slab a stronger magnet. Its energy includes rev-vdW-DF2's change with spin less the clean slab's, of -0.04 eV.", "CH3NH* had the program's warning on its electronic state: unconfirmed state.", "CH3* has no spin in r²SCAN+rVV10, which would make the slab a stronger magnet. Its energy includes rev-vdW-DF2's change with spin less the clean slab's, of -0.03 eV.", "CH3* had the program's warning on its electronic state: unconfirmed state.", "NH* has no spin in r²SCAN+rVV10, which would make the slab a stronger magnet. Its energy includes rev-vdW-DF2's change with spin less the clean slab's, of -0.02 eV.", "NH* had the program's warning on its electronic state: unconfirmed state.", "The top has no spin in r²SCAN+rVV10, which would make the slab a stronger magnet. Its energy includes rev-vdW-DF2's change with spin less the clean slab's, of -0.03 eV.", "The top had the program's warning on its electronic state: unconfirmed state."]}, "run_times": ["a search for a fragment's poses with the learned potential PET-MAD (96 atoms): 195 s on 16 vCPUs (Intel Xeon).", "a search for a step's saddles with the learned potential PET-MAD (96 atoms): 702 s on 16 vCPUs (Intel Xeon).", "rev-vdW-DF2 search for a saddle and its ends in our DFT code, with the learned potential PET-MAD choosing the steps (96 atoms): 1,571 s on 16 vCPUs (AMD EPYC).", "rev-vdW-DF2 relaxation of a slab in our DFT code (90 atoms): 360 s on 16 vCPUs (AMD EPYC).", "rev-vdW-DF2 single point on a slab in our DFT code, with a search for lower electronic states, 5 runs (90 to 96 atoms): 157 to 2,299 s each on 16 vCPUs (AMD EPYC, Intel Xeon).", "r²SCAN+rVV10 single point on a slab in our DFT code, with a search for lower electronic states, 2 runs (90 to 96 atoms): 187 to 337 s each on 16 vCPUs (AMD EPYC, Intel Xeon).", "optB88-vdW single point on a slab in our DFT code, with a search for lower electronic states, 2 runs (90 to 96 atoms): 1,266 to 1,603 s each on 16 vCPUs (Intel Xeon).", "RPBE single point on a slab in our DFT code, with a search for lower electronic states, 2 runs (90 to 96 atoms): 496 to 799 s each on 16 vCPUs (AMD EPYC).", "searches for saddles and their ends with a learned potential, and not DFT (96 atoms): 24 s on one shared H100.", "rev-vdW-DF2 force constants of an adsorbate by finite differences in our DFT code (96 atoms): 1,393 s on 16 vCPUs (AMD EPYC)."]}